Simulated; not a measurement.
{"formula": "Rb2Ni2PdS4", "space_group": "Fmmm", "property": "relaxed structure and formation energy", "method": {"name": "r²SCAN", "program": "dft", "known_error": "On compounds other than oxides and halides in our tests, it missed measured formation enthalpies by 0.06 eV per atom and volumes by 1.6% on average. Its competing phases and elements may have used any of our builds. Put on one zero, their energies agreed within 0.13 meV per atom in nine of ten, but about one magnetic run in fifty ended in another state."}, "notes": ["A learned potential took the relaxation's first steps, and DFT finished it. No distortion of lower symmetry was looked for, except any that an order of spins or orbitals brings, so the crystal may be unstable against one.", "The hull is built from a list of measured and predicted phases of these elements, in the same method. Most of those were relaxed by a learned potential and then loosely by DFT, which in a few left the potential's cell as it was.", "In our tests the cohesive energies of 22 transition metals missed by 0.4 eV per atom on average, and a compound carries its elements' errors in proportion.", "Our list of phases has no other structure of this formula, so none was compared.", "The gap in r²SCAN is typically 20 to 30% too narrow, by our tests."], "values": {"formation_energy_eV_per_atom": -0.866, "energy_above_hull_meV_per_atom": 9, "cohesive_energy_eV_per_atom": 3.83, "band_gap_eV": 1.14, "gap_is_direct": false, "least_direct_gap_eV": 1.24, "density_g_per_cm3": 4.17, "volume_Å3_per_atom": 23.15, "magnetic_order": "none", "dimensions_of_bonding": 3, "is_polar": false, "nearest_neighbours_Å": {"Ni–S": 2.21, "Pd–S": 2.35, "Rb–S": 3.44}, "neighbours": {"Rb": "8 S (2 at 3.44, 4 at 3.55 and 2 at 3.65 Å) and 2 Pd at 3.67 Å", "Ni": "4 S at 2.21 Å [NiS₄ square, angles 83 to 97°]", "Pd": "4 S at 2.35 Å [PdS₄ square, angles 77 to 103°]", "S": "2 Ni at 2.21 Å, 1 Pd at 2.35 Å and 4 Rb (1 at 3.44, 2 at 3.55 and 1 at 3.65 Å)"}, "shortest_distances_of_other_pairs_Å": {"Ni–Ni": 2.94, "Ni–Pd": 2.99, "Rb–Ni": 3.7, "Rb–Rb": 3.82}, "lowest_mixture_of_other_formulas": [{"formula": "Rb2Ni3S4", "space_group": "Fmmm", "share_of_atoms": 0.5, "formation_energy_eV_per_atom": -0.878, "structure_is_from": "the Materials Project"}, {"formula": "Rb2NiPd2S4", "space_group": "Fmmm", "share_of_atoms": 0.5, "formation_energy_eV_per_atom": -0.872, "structure_is_from": "OQMD"}], "energy_above_that_mixture_meV_per_atom": 9}, "structure": {"cell": {"a": 5.888, "b": 10.395, "c": 13.619}, "sites": [["Rb", "8i", 0, 0, 0.3392], ["Ni", "8e", 0.25, 0.25, 0], ["Pd", "4a", 0, 0, 0], ["S", "16m", 0, 0.1766, 0.1074]], "relaxed_in": "r²SCAN", "before_relaxation": {"source": "a calculated one from the Open Quantum Materials Database", "space_group": "Fmmm", "cell": {"a": 5.956, "b": 10.371, "c": 13.79}, "sites": [["Rb", "8i", 0, 0, 0.3424], ["Ni", "8e", 0.25, 0.25, 0], ["Pd", "4a", 0, 0, 0], ["S", "16m", 0, 0.178, 0.1063]]}}, "notes_on_the_results": {"notes": ["Through its 4 S, Ni shares edges with 2 Ni and 2 Pd. Through its 4 S, Pd shares edges with 4 Ni. That count leaves out Rb.", "The formation energy is relative to bcc Rb, ferromagnetic fcc Ni, fcc Pd (ferromagnetic in r²SCAN, unlike the real metal; the moments lower that metal by about 10 meV per Pd atom) and orthorhombic S₈.", "No moments survive from a start with parallel spins.", "The band gap is indirect, from a point near k = (0.68, 0, 0) to a point near k = (0, 0.61, 1). The least direct gap lies at a point near k = (0.17, 0.6, 1). Here k is in the reciprocal axes of the conventional cell."]}, "run_times": {"relaxation_and_ground_state": ["The learned potential PET-OMat, first guess at the structure, which DFT may not use (9 atoms): 9 s on 4 vCPUs (AMD EPYC).", "r²SCAN single point, 2 runs (9 atoms): 13 s (48 k-points, spin-polarised) and 19 s (240 k-points) on 4 vCPUs (Intel Xeon).", "r²SCAN relaxation (9 atoms, 48 k-points, 6 steps): 18 s on 4 vCPUs (Intel Xeon).", "r²SCAN single point with band energies, 3 runs (9 atoms, 48 k-points): from 10 s (bands at 15 k-points) to 14 s (bands at 34 k-points) on 4 vCPUs (Intel Xeon), summing to 38 s.", "Together these used 6.5 vCPU-minutes."]}}